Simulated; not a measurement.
{"material": "Cmcm Y₃Ge₄(001) on P2₁2₁2 Pd₇Se₄(100)", "family": "joints between two conductors", "design": {"substrate": "Pd7Se4", "film": "Y3Ge4", "fit": 1}, "method": "One abrupt interface between two stoichiometric slabs in vacuum, at 0 K, with the film strained to the substrate. Indices are on the axes of each space group's standard setting. Each crystal was relaxed beforehand in r²SCAN+rVV10 in VASP. The learned potential PET-MAD ranked its faces and endings, and with D3 chose the arrangement, and but for magnetic metals and some other magnets set the film's thinning and inner displacements and each slab's far face, which DFT holds as they are. r²SCAN+rVV10 in our DFT code (PAW, 480 eV, dipole correction) relaxed up to 6 Å on each side of the interface, and the same atoms of each slab alone, for up to three pairs of endings. The values are those of the pair with the highest work of separation less the cost of its two cuts, which is the potential's less what the bare slabs gain in DFT.", "check_against_measurements": {"summary": "The works were compared with published values for 30 pairs. The 6 pairs of solid elements, whose values rest on estimated surface energies, were 0.27 J/m² off (root mean square), but the 24 of a metal on a carbide, nitride or boride, mostly measured as liquid drops and then raised by 28% (the median by which the solid metals' calculated surface energies exceed their liquids' measured surface tensions), were 1.3 J/m² too high on average, and their differences hardly beat predicting none (1.15 against 1.26 J/m²). The work functions of 41 faces, nearly all of elements, were 0.31 eV off, and 0.11 eV too low on average. Works between other compounds, and the distance, are unchecked. About a fifth of the library was added after this comparison: most of its magnets, ordered alloys and semimetals, every crystal of over 24 atoms, and those with Pr, Nd or a noble gas.", "properties": {"work of separation": {"bar": "missed, with an error in a change of 1.18 J/m², against a bar of 0.45 and 1.44 for predicting no change", "least_change_taken_as_resolved": "1.45 J/m²"}, "contact potential": {"bar": "missed, with an error in a change of 0.41 eV, against a bar of 0.30 and 0.82 for predicting no change", "least_change_taken_as_resolved": "0.45 eV"}}}, "warnings": ["Nothing tests how far the two crystals would react in time, or whether this interface could be grown. Other faces, endings or oxygen contents can give very different values."], "caution": "Some of these results are doubtful; see the notes after them.", "substrate": {"formula": "Pd7Se4", "space_group": "P2_12_12", "lattice_lengths_A": [6.988, 10.298, 5.315], "face": "(100)", "cells_in_the_ending": 1, "outer_planes_before_relaxing": "Pd, PdSe at 0.9 Å, Pd₂ at 1.4 Å, PdSe₂ at 2.2 Å", "on_the_relaxed_bare_face": "each element's outermost atom lies at a depth of 0.0 Å for Se and 0.1 Å for Pd", "bare_work_function_eV": 4.99}, "film": {"formula": "Y3Ge4", "space_group": "Cmcm", "lattice_lengths_A": [4.066, 10.633, 14.208], "face": "(001)", "cells_in_the_ending": 1, "outer_planes_before_relaxing": "YGe, YGe at 2.2 Å", "on_the_relaxed_bare_face": "each element's outermost atom lies at a depth of 0.0 Å for Ge and 0.0 Å for Y", "note": "The lattice lengths are the unstrained crystal's, and the bare levels the strained film's.", "bare_work_function_eV": 3.03}, "fit": "5 cells of Y₃Ge₄(001) on 2 of Pd₇Se₄(100), with [010] along [001], in 109.5 Å² and 158 atoms; the film is strained by +1.3% and +0.0% in the plane and −0.3% along its normal", "values": {"work_of_separation_J_per_m2": 3.03, "shortest_distance_across_A": 2.43, "contact_potential_eV": -1.96}, "standard_errors": {}, "definitions": {"work_of_separation_J_per_m2": "The energy to part the interface into two relaxed slabs, with the film still strained.", "shortest_distance_across_A": "The shortest distance between an atom of the substrate and one of the film.", "contact_potential_eV": "The film's work function less the substrate's, on the bare faces that join."}, "search": ["the learned potential PET-MAD, with D3's dispersion, relaxed 108 placings of 9 pairs of endings, and has a work of separation of 3.13 J/m² for this one", "Pd₇Se₄ ends, before relaxing and in one cell of its face, in Pd, PdSe at 0.9 Å, Pd₂ at 1.4 Å, PdSe₂ at 2.2 Å", "Y₃Ge₄ ends, before relaxing and in one cell of its face, in YGe, YGe at 2.2 Å"], "other_endings": ["in the same DFT with Y₃Ge₄ ending in YGe, Ge at 1.5 Å, YGe at 3.0 Å, which ranks 0.17 J/m² behind: contact potential −0.93 eV and work of separation 2.95 J/m², with a bare work function of 4.06 eV for Y₃Ge₄ and Ge–Pd nearest across (its joined cell's furthest atom, of Pd, moved 2.39 Å; less sure, for a rearranged joined cell, a rearranged bare slab and the start of a reaction or of mixing)", "in the same DFT with Pd₇Se₄ ending in PdSe, Pd₂ at 0.6 Å, PdSe₂ at 1.3 Å, Pd₂ at 2.1 Å, which ranks 0.29 J/m² behind: contact potential −2.13 eV and work of separation 2.62 J/m², with a bare work function of 5.15 eV for Pd₇Se₄ and Ge–Pd nearest across (its joined cell's furthest atom, of Pd, moved 2.20 Å; less sure, for a rearranged joined cell, a rearranged bare slab and the start of a reaction or of mixing)"], "bonding": "shortest distance across 2.43 Å (Ge–Pd, the film's atom first); contacts within 1.17 times their covalent radii and 0.7 Å of both atoms' shortest: Ge–Pd 11.0 per nm² at 2.43–2.57 Å, Y–Pd 13.7 per nm² at 2.73–3.15 Å, Y–Se 5.5 per nm² at 2.74–3.27 Å", "structure": {"cell_A": [[-10.63, 0.0, 0.0], [-5.315, -10.298, 0.0], [0.0, 0.0, 40.32]], "symbols": "Se Pd Pd Pd Se Se Pd Pd Se Pd Pd Se Pd Pd Pd Se Se Pd Pd Se Pd Pd Se Pd Pd Pd Se Se Pd Pd Se Pd Pd Se Pd Pd Pd Se Se Pd Pd Se Pd Pd Se Pd Pd Pd Se Se Pd Pd Se Pd Pd Se Pd Pd Pd Se Se Pd Pd Se Pd Pd Se Pd Pd Pd Se Se Pd Pd Se Pd Pd Se Pd Pd Pd Se Se Pd Pd Se Pd Pd Ge Y Ge Y Ge Ge Y Ge Y Ge Y Ge Ge Y Ge Y Ge Y Ge Ge Y Ge Y Ge Y Ge Ge Y Ge Y Ge Y Ge Ge Y Ge Y Ge Y Ge Ge Y Ge Y Ge Y Ge Ge Y Ge Y Ge Y Ge Ge Y Ge Y Ge Y Ge Ge Y Ge Y Ge Y Ge Ge Y", "substrate_atoms": 88, "positions_from_the_learned_potential_A": [[-6.09, -8.21, 6.66], [-9.74, -6.56, 7.21], [-7.99, -2.37, 7.56], [-0.76, -0.07, 7.85], [-3.53, -0.09, 7.72], [-7.9, -4.92, 7.46], [-7.83, -8.1, 8.32], [-9.81, -3.97, 8.64], [-6.13, -2.31, 9.1], [-6.3, -5.98, 9.03], [-9.69, -0.82, 9.95], [-9.64, -7.35, 9.9], [-6.1, -8.9, 10.34], [-7.99, -2.88, 10.62], [-9.73, -5.19, 11.21], [-7.1, -5.17, 11.22], [-7.9, -10.2, 11.27], [-8.01, -7.48, 11.81], [-6.18, -1.37, 12.09], [-9.65, -2.88, 12.43], [-9.84, -9.45, 12.52], [-6.11, -4.3, 13.38], [-6.29, -8.03, 13.48], [-9.77, -6.51, 13.81], [-7.94, -2.33, 14.09], [-0.91, -0.02, 14.7], [-3.5, -0.01, 14.64], [-7.97, -5.16, 14.71], [-7.93, -7.99, 15.27], [-9.78, -3.81, 15.55], [-6.36, -2.2, 15.91], [-6.16, -6.0, 16.09], [-9.74, -0.86, 17.07], [-9.76, -7.56, 16.81], [-6.36, -9.04, 17.28], [-8.01, -2.93, 17.63], [-9.97, -5.3, 17.99], [-7.51, -5.51, 18.45], [-2.73, -0.14, 18.35], [-7.15, -7.8, 19.95], [-5.91, -1.45, 18.95], [-9.97, -3.09, 19.08], [-10.09, -7.83, 19.28], [-6.81, -3.71, 20.25], [-11.4, -8.21, 6.66], [-4.43, -6.56, 7.21], [-2.67, -2.37, 7.56], [-6.07, -0.07, 7.85], [-8.84, -0.09, 7.72], [-2.58, -4.92, 7.46], [-13.15, -8.1, 8.32], [-4.49, -3.97, 8.64], [-11.45, -2.31, 9.1], [-11.61, -5.98, 9.03], [-4.38, -0.82, 9.95], [-4.33, -7.35, 9.9], [-11.42, -8.9, 10.34], [-2.67, -2.88, 10.62], [-4.41, -5.19, 11.21], [-12.42, -5.17, 11.22], [-13.21, -10.2, 11.27], [-13.32, -7.48, 11.81], [-0.86, -1.37, 12.09], [-4.34, -2.88, 12.43], [-15.15, -9.45, 12.52], [-11.42, -4.3, 13.38], [-11.61, -8.03, 13.48], [-4.45, -6.51, 13.81], [-2.62, -2.33, 14.09], [-6.25, -0.03, 14.64], [-8.96, -0.08, 14.74], [-2.73, -5.06, 14.64], [-13.35, -8.15, 15.27], [-4.53, -3.75, 15.63], [-11.51, -2.19, 15.95], [-11.56, -6.17, 15.84], [-4.42, -0.92, 16.74], [-4.51, -7.57, 16.88], [-11.46, -9.19, 17.23], [-2.54, -2.75, 17.67], [-4.92, -6.18, 19.1], [-12.45, -5.17, 17.96], [-13.24, -10.22, 18.57], [-13.18, -7.51, 18.49], [-1.4, -1.58, 20.06], [-4.7, -3.6, 18.38], [-15.41, -9.3, 19.37], [-12.03, -5.79, 20.31], [-13.22, -5.69, 33.66], [-10.87, -7.75, 32.56], [-8.57, -9.81, 32.33], [-7.82, -7.75, 30.31], [-10.26, -9.82, 30.42], [-8.59, -9.81, 28.37], [-10.82, -7.76, 28.19], [-12.6, -5.68, 26.82], [-9.06, -9.83, 25.45], [-11.28, -7.75, 25.3], [-12.06, -9.83, 23.39], [-9.67, -7.74, 23.29], [-11.33, -7.93, 21.37], [-9.14, -9.93, 20.92], [-7.9, -7.75, 33.66], [-5.55, -9.81, 32.56], [-8.57, -1.58, 32.33], [-13.13, -9.81, 30.31], [-10.26, -1.58, 30.42], [-8.59, -1.57, 28.37], [-5.51, -9.82, 28.19], [-7.29, -7.74, 26.82], [-9.07, -1.57, 25.45], [-5.97, -9.81, 25.28], [-1.43, -1.53, 23.28], [-14.98, -9.79, 23.24], [-6.17, -9.76, 21.29], [-8.95, -1.4, 20.95], [-13.22, -9.81, 33.66], [-5.55, -1.57, 32.56], [-3.25, -3.64, 32.33], [-2.5, -1.57, 30.31], [-4.94, -3.64, 30.42], [-3.27, -3.63, 28.37], [-5.51, -1.58, 28.19], [-12.6, -9.8, 26.82], [-3.74, -3.63, 25.46], [-5.97, -1.6, 25.28], [-6.76, -3.66, 23.3], [-4.32, -1.63, 23.23], [-6.08, -1.55, 21.4], [-3.76, -3.66, 20.95], [-2.59, -1.57, 33.66], [-10.87, -3.63, 32.56], [-8.57, -5.7, 32.33], [-7.82, -3.63, 30.31], [-10.26, -5.7, 30.42], [-8.59, -5.69, 28.37], [-10.82, -3.64, 28.19], [-1.97, -1.57, 26.82], [-9.06, -5.67, 25.45], [-11.28, -3.61, 25.25], [-12.04, -5.7, 23.35], [-9.65, -3.58, 23.19], [-11.51, -3.61, 21.39], [-9.09, -5.63, 20.96], [-7.9, -3.63, 33.66], [-5.55, -5.69, 32.56], [-13.88, -7.75, 32.33], [-13.13, -5.69, 30.31], [-4.94, -7.76, 30.42], [-13.9, -7.75, 28.37], [-5.51, -5.7, 28.19], [-7.29, -3.62, 26.82], [-14.38, -7.74, 25.44], [-5.98, -5.7, 25.28], [-6.79, -7.76, 23.33], [-4.33, -5.63, 23.29], [-6.08, -5.84, 21.31], [-14.28, -7.66, 21.22]], "relaxed_positions_A": [[-6.09, -8.21, 6.66], [-9.74, -6.56, 7.21], [-7.99, -2.37, 7.56], [-0.76, -0.07, 7.85], [-3.53, -0.09, 7.72], [-7.9, -4.92, 7.46], [-7.83, -8.1, 8.32], [-9.81, -3.97, 8.64], [-6.13, -2.31, 9.1], [-6.3, -5.98, 9.03], [-9.69, -0.82, 9.95], [-9.64, -7.35, 9.9], [-6.1, -8.9, 10.34], [-7.99, -2.88, 10.62], [-9.73, -5.19, 11.21], [-7.1, -5.17, 11.22], [-7.9, -10.2, 11.27], [-8.01, -7.48, 11.81], [-6.18, -1.37, 12.09], [-9.65, -2.88, 12.43], [-9.84, -9.45, 12.52], [-6.11, -4.3, 13.38], [-6.29, -8.03, 13.48], [-9.77, -6.51, 13.81], [-7.94, -2.33, 14.09], [-0.91, -0.02, 14.7], [-3.52, 0.0, 14.67], [-7.94, -5.19, 14.72], [-7.91, -7.96, 15.28], [-9.73, -3.81, 15.57], [-6.35, -2.23, 15.89], [-6.11, -5.98, 16.14], [-9.79, -0.88, 16.97], [-9.77, -7.54, 16.8], [-6.4, -9.08, 17.32], [-8.01, -2.87, 17.61], [-9.94, -5.34, 18.04], [-7.48, -5.54, 18.43], [-2.73, -0.22, 18.38], [-6.97, -7.79, 19.99], [-5.95, -1.44, 19.03], [-9.95, -3.13, 19.1], [-9.99, -7.87, 19.31], [-6.77, -3.73, 20.26], [-11.4, -8.21, 6.66], [-4.43, -6.56, 7.21], [-2.67, -2.37, 7.56], [-6.07, -0.07, 7.85], [-8.84, -0.09, 7.72], [-2.58, -4.92, 7.46], [-13.15, -8.1, 8.32], [-4.49, -3.97, 8.64], [-11.45, -2.31, 9.1], [-11.61, -5.98, 9.03], [-4.38, -0.82, 9.95], [-4.33, -7.35, 9.9], [-11.42, -8.9, 10.34], [-2.67, -2.88, 10.62], [-4.41, -5.19, 11.21], [-12.42, -5.17, 11.22], [-13.21, -10.2, 11.27], [-13.32, -7.48, 11.81], [-0.86, -1.37, 12.09], [-4.34, -2.88, 12.43], [-15.15, -9.45, 12.52], [-11.42, -4.3, 13.38], [-11.61, -8.03, 13.48], [-4.45, -6.51, 13.81], [-2.62, -2.33, 14.09], [-6.24, -0.02, 14.67], [-8.93, -0.06, 14.71], [-2.73, -5.07, 14.63], [-13.34, -8.11, 15.29], [-4.5, -3.74, 15.6], [-11.53, -2.24, 15.89], [-11.54, -6.13, 15.81], [-4.49, -0.9, 16.81], [-4.52, -7.64, 16.92], [-11.5, -9.11, 17.27], [-2.52, -2.76, 17.65], [-4.94, -6.03, 19.11], [-12.43, -5.16, 17.92], [-13.24, -10.34, 18.42], [-13.25, -7.44, 18.54], [-1.38, -1.63, 20.11], [-4.67, -3.51, 18.43], [-15.3, -9.4, 19.36], [-11.96, -5.79, 20.3], [-13.17, -5.7, 33.68], [-10.82, -7.76, 32.58], [-8.52, -9.83, 32.35], [-7.77, -7.76, 30.33], [-10.21, -9.83, 30.44], [-8.54, -9.82, 28.39], [-10.78, -7.77, 28.22], [-12.56, -5.7, 26.84], [-9.07, -9.83, 25.49], [-11.28, -7.76, 25.33], [-12.08, -9.83, 23.43], [-9.7, -7.78, 23.29], [-11.31, -7.96, 21.36], [-9.06, -9.94, 20.96], [-7.85, -7.76, 33.68], [-5.51, -9.82, 32.58], [-8.52, -1.59, 32.35], [-13.08, -9.82, 30.33], [-10.21, -1.59, 30.44], [-8.54, -1.58, 28.39], [-5.46, -9.83, 28.22], [-7.24, -7.76, 26.84], [-9.08, -1.58, 25.48], [-5.98, -9.82, 25.32], [-1.44, -1.54, 23.33], [-15.01, -9.79, 23.25], [-6.1, -9.78, 21.31], [-8.93, -1.43, 20.98], [-13.17, -9.82, 33.68], [-5.51, -1.58, 32.58], [-3.2, -3.65, 32.35], [-2.45, -1.59, 30.33], [-4.9, -3.65, 30.44], [-3.22, -3.64, 28.39], [-5.46, -1.59, 28.22], [-12.56, -9.81, 26.84], [-3.74, -3.65, 25.49], [-5.98, -1.61, 25.32], [-6.78, -3.67, 23.37], [-4.36, -1.63, 23.27], [-6.08, -1.56, 21.46], [-3.73, -3.67, 21.01], [-2.54, -1.59, 33.68], [-10.82, -3.64, 32.58], [-8.52, -5.71, 32.35], [-7.77, -3.64, 30.33], [-10.21, -5.71, 30.44], [-8.54, -5.7, 28.39], [-10.78, -3.65, 28.22], [-1.93, -1.58, 26.84], [-9.08, -5.69, 25.49], [-11.29, -3.62, 25.29], [-12.05, -5.73, 23.37], [-9.68, -3.61, 23.22], [-11.5, -3.63, 21.48], [-9.07, -5.65, 20.97], [-7.85, -3.64, 33.68], [-5.51, -5.7, 32.58], [-13.83, -7.77, 32.35], [-13.08, -5.7, 30.33], [-4.9, -7.77, 30.44], [-13.85, -7.76, 28.39], [-5.46, -5.71, 28.22], [-7.24, -3.64, 26.84], [-14.39, -7.76, 25.48], [-5.99, -5.72, 25.31], [-6.8, -7.79, 23.37], [-4.37, -5.68, 23.3], [-6.07, -5.82, 21.37], [-14.28, -7.66, 21.19]], "largest_force_eV_per_A": 0.033}, "notes_on_the_results": {"warnings": ["The joined cell has rearranged, moving an atom of Pd in Pd₇Se₄ by 1.6 Å, and another search could end elsewhere.", "The crystals have begun to react or mix, and the values include that. These atoms have lost at least half of their shortest bonds to their own crystal, and are bonded to the other: 1 Pd of Pd₇Se₄ (from Se to Ge).", "Alone, the slab of Pd₇Se₄ has rearranged, moving an atom of Pd by 2.9 Å. Its bare levels are that slab's, and the work is measured against it."]}, "run_times": ["structure search with the learned potential PET-MAD and D3 (158 atoms): 504 s on 16 vCPUs (AMD EPYC).", "r²SCAN+rVV10 relaxation of a slab in our DFT code, 7 runs (70 to 158 atoms): 74 to 1,227 s each on 16 vCPUs (Intel Xeon).", "r²SCAN+rVV10 single point of a slab in our DFT code, 3 runs (158 atoms): 283 to 467 s each on 60 vCPUs (AMD EPYC, Intel Xeon).", "r²SCAN+rVV10 single point of a slab in our DFT code, 4 runs (70 to 88 atoms): 122 to 483 s each on 16 vCPUs (Intel Xeon)."]}